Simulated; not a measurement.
{"formula": "Ba2HfO4", "space_group": "Pbam", "property": "Seebeck coefficient against doping and temperature", "of": {"carriers": "electrons"}, "method": {"name": "Boltzmann equation at a constant relaxation time, on r²SCAN's bands with spin–orbit coupling", "program": "The DFT code and BoltzTraP2 26.3.1", "known_error": "In our only tests with gaps over 1 eV in r²SCAN, on three oxides and TiCoSb, whose gaps reach 2.2 eV, it fell short of all 14 measured coefficients, typically by a third. Our checks add no k-points between the lines that a note describes, so a value can occasionally be off by several times what they show, above all where many bands cross near an edge, as in a supercell."}, "notes": ["Each mass is that of one parabolic band with as many electrons and the same conductivity or Seebeck coefficient.", "The values without an axis are for grains of all orientations side by side.", "While one sign of carrier conducts, the coefficient depends on how the relaxation time changes with energy, and not on its length. The second set of values has scattering in proportion to the density of states, which in doped crystals missed measurements by more, nearly always falling short, and sometimes had the wrong sign.", "Doping only moves the Fermi level in the static crystal's bands, which is crude at 10²¹ per cm³. Phonon drag and polarons are left out, and whether the crystal can be so doped or so heated isn't calculated.", "The remaining notes are on the crystal's structure and ground state.", "The gap in r²SCAN is typically 20 to 30% too narrow, by our tests."], "caution": "Some of these results are doubtful; see the notes after them.", "structure": {"cell": {"a": 6.434, "b": 10.695, "c": 3.423}, "sites": [["Ba", "4g", 0.0623, 0.3229, 0], ["Hf", "2b", 0, 0, 0.5], ["O", "4g", 0.1966, 0.0477, 0], ["O", "4h", 0.1274, 0.8236, 0.5]], "relaxed_in": "r²SCAN", "starting_structure": "a guess, made by putting other elements into a known structure and scaling its cell"}, "values": {"net_doping_per_cm3": [1e+18, 1e+19, 1e+20, 1e+21], "seebeck_coefficient_microvolt_per_K": {"300 K": [-441, -248, -89, -23], "600 K": [-532, -336, -154, -49], "900 K": [-587, -390, -202, -75]}, "seebeck_coefficient_with_scattering_by_density_of_states_microvolt_per_K": {"300 K": [-395, -204, -59, -4], "600 K": [-483, -287, -112, -4], "900 K": [-534, -337, -151, -12]}, "seebeck_coefficient_by_axis_microvolt_per_K": {"a": {"300 K": [-441, -248, -89, -23], "600 K": [-533, -336, -155, -53], "900 K": [-589, -392, -204, -83]}, "b": {"300 K": [-439, -246, -88, null], "600 K": [-530, -333, -151, null], "900 K": [-583, -386, -198, -70]}, "c": {"300 K": [-441, -248, -89, -23], "600 K": [-533, -336, -155, -48], "900 K": [-588, -391, -202, -74]}}, "conductivity_over_relaxation_time_1e18_per_ohm_m_s": {"300 K": [0.047, 0.47, 4.6, 37], "600 K": [0.046, 0.46, 4.4, 37], "900 K": [0.044, 0.44, 4.3, 36]}, "conductivity_over_relaxation_time_by_axis_1e18_per_ohm_m_s": {"a": {"300 K": [0.031, 0.31, 2.9, 24], "600 K": [0.03, 0.3, 2.9, 24], "900 K": [0.029, 0.29, 2.8, 24]}, "b": {"300 K": [0.028, 0.27, 2.6, null], "600 K": [0.026, 0.26, 2.5, null], "900 K": [0.025, 0.25, 2.4, 19]}, "c": {"300 K": [0.084, 0.84, 8.1, 67], "600 K": [0.081, 0.81, 7.9, 66], "900 K": [0.078, 0.78, 7.7, 64]}}, "fermi_level_above_the_conduction_band_bottom_eV": {"300 K": [-0.07, 0.0, 0.11, 0.48], "600 K": [-0.19, -0.07, 0.09, 0.47], "900 K": [-0.33, -0.15, 0.06, 0.45]}, "conductivity_mass_in_electron_masses": {"300 K": [0.59, 0.6, 0.62, 0.76], "600 K": [0.62, 0.62, 0.64, 0.77], "900 K": [0.64, 0.64, 0.66, 0.79]}, "seebeck_mass_in_electron_masses": {"300 K": [0.66, 0.67, 0.68, 0.77], "600 K": [0.68, 0.68, 0.68, 0.83], "900 K": [0.69, 0.69, 0.7, 0.87]}, "highest_power_factor_over_relaxation_time_1e10_W_per_m_K2_s": {"300 K": 3.9, "600 K": 11, "900 K": 20}, "doping_at_that_power_factor_per_cm3": {"300 K": 5e+19, "600 K": 1e+20, "900 K": 1e+21}, "seebeck_coefficient_at_that_power_factor_microvolt_per_K": {"300 K": -134, "600 K": -134, "900 K": -75}, "with_a_coefficient_of_at_least_100_microvolt_per_K": {"highest_power_factor_over_relaxation_time_1e10_W_per_m_K2_s": {"900 K": 20}, "doping_at_that_power_factor_per_cm3": {"900 K": 3e+20}, "seebeck_coefficient_at_that_power_factor_microvolt_per_K": {"900 K": -126}}, "gap_of_these_bands_eV": 3.45}, "ground_state": {"method": "r²SCAN", "program": "dft", "energy_above_hull_meV_per_atom": 143, "magnetic_order": "none"}, "notes_on_the_results": {"notes": ["The bands have a gap of 3.45 eV, against a gap of 3.45 eV without spin–orbit coupling.", "Within 0.3 eV of their bottom, the conduction bands have minima at Γ (one valley).", "The sums count the calculated bands' states within 1.2 eV of the band edges, with BoltzTraP2's limit on the Fermi function's argument (fd._FD_XMAX) set to 60. For the second set, our script finds the mean squared velocity at each energy in bins of 0.005 meV, on up to eight randomly shifted k-meshes.", "BoltzTraP2 interpolated the bands from 461 k-points that symmetry leaves distinct, and misses further points near the edges by about 1 meV. The crystal's lattice planes lie up to 10.7 Å apart, so each k-point near a band edge was put on a line of 12 across the zone, at right angles to those planes. As a check, the sums were repeated with lines of half as many, and with a Fourier series that is smoother from one line to the next, each time with other random shifts. That changes the given tables of Seebeck coefficients and conductivities by 5% or less, with a coefficient's size taken as at least 86 μV/K and at most 500. Any that it changes by over 5%, or doesn't give, is null, as is an axis's coefficient wherever its conductivity is. So is any mass or power factor that rests on one, or itself changes by over 10%, or whose best doping isn't settled.", "The highest power factor is sought among the dopings of 10¹⁷ to 10²¹ per cm³ that give the coefficient the carriers' own sign, and leave the Fermi level within 0.5 eV of the gap. At 900 K it is still rising at one of those limits. At 900 K its coefficient is under 100 μV/K in size, so the carriers' own conduction of heat would leave a poor thermoelectric.", "The remaining notes are on the crystal's structure and ground state.", "The crystal lies 143 meV per atom above another structure of this formula, one from the Materials Project in space group I4/mmm."]}, "run_times": {"this_property": ["r²SCAN+SOC single point with band energies, 3 runs (14 atoms, 48 k-points): from 21 s (bands at 40 k-points) to 48 s (bands at 147 k-points) on 16 vCPUs (AMD EPYC), summing to 93 s.", "r²SCAN+SOC single point with band energies, 2 runs (14 atoms, 48 k-points): 36 s (bands at 126 k-points) and 84 s (bands at 127 k-points) on 16 vCPUs (Intel Xeon).", "BoltzTraP2, band interpolation and Boltzmann transport, 3 runs (14 atoms, 16 bands): from 17 s (461 irreducible k-points) to 24 s (300 irreducible k-points) on 4 vCPUs (AMD EPYC), summing to 63 s.", "BoltzTraP2, band interpolation and search for valleys (14 atoms, 16 bands, 214 irreducible k-points): 3 s on 4 vCPUs (AMD EPYC).", "Together these used 61 vCPU-minutes."]}}